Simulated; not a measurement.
{"what": "the Si 2p and O 1s XPS lines at a defect", "defect": "one of the stack's own Si–Si bonds", "passivant": "2 H", "place": "0.2 Å into the amorphous SiO₂ from interface 2, Si(001) under SiO₂", "stack": "SiO₂ on Si(001)", "series": ["XPS lines: the passivants of one bond (at Si6–Si144, one of the stack's own Si–Si bonds) in a stack of SiO₂ on Si(001), by the passivant"], "model": "The clean cell has 258 atoms and is 12.2 × 12.2 Å in the plane. It repeats 18 Å of Si and 12 Å of amorphous SiO₂, with no vacuum. In the plane the Si has r²SCAN's lattice constant (a = 5.444 Å). The film is one small, fully bonded network of about 2.3 g/cm³, which stands in for the glass. The channel's atoms with one, two and three bonds to O number 2, 6 and 2 at interface 1, and 4, 5 and 2 at interface 2. The cell is one of 48 networks that were annealed by switching bonds under a model of springs, with six H atoms on chosen sorts of site. The learned potential PET-MAD relaxed the lowest, and r²SCAN chose among eight for a low energy, a clean gap, a small field in the channel and a usual density. The cell was aged until 47 anneals and pushes with PET-MAD proposed nothing that r²SCAN put 0.01 eV lower. r²SCAN then relaxed its atoms and its period. A real interface has many local structures, and this is only one.", "method": "XPS binding energies by ΔSCF in VASP 6.6.1, with plane waves to 420 eV and PAW potentials, in the screened hybrid HSE06, the meta-GGA r²SCAN and the GGA PBEsol, each self-consistent. A binding energy is the total energy with one core electron taken from one atom, less the ground state's, with the atoms held. The valence electrons relax about the hole. The hole is spherical and has no spin, and the other core electrons are frozen, so there are no multiplets, spin–orbit splittings, satellites or widths. The structures were relaxed beforehand in our DFT code's HSE06. The runs have the one k-point (¼, ¼, ¼). The electron leaves the cell, and the hole's periodic images are removed by this study's own solution of Komsa and Pasquarello's model, with the layers' calculated optical permittivities. That leaves a lone hole at its nearest interface, with the thick layer on each side going on for ever, and with any layer of under 8.5 Å between them as it is. No layer has free carriers. The defect has the lowest form that a search found near its site, from starts that were built by rule or proposed by learned potentials. It's named as it was built, and its bonds show what it became. Only a few of the added and near atoms have a hole. Most near ones were picked for a bond to an added atom or for the largest change of their potential in our DFT code, so they aren't typical. Each charge has the spin that a search for lower electronic states found in our DFT code, and keeps it with the hole. Of the charges that stayed at the defect, those given are up to three that HSE06 has lowest as the Fermi level crosses the gap of Si, with the one at its top, and the neutral one of a bare O vacancy. None under −4 was tried, and those over +4 only for some impurities and added protons. The defect's own images are removed by that model too, with static permittivities, and its cell is lined up with the clean stack at the far atoms. The PAW files are H, O and Si_GW. VASP's warning from BRMIX comes once, as a charged cell's run starts from neutral atoms' densities, and is harmless there. Where mixing didn't settle, a run went on by direct minimisation, and any error from FEXCP is that first try's.", "known_errors": "Against measurements, this study's HSE06 values (r²SCAN's at metals) were off on average by 0.32 eV (28.4%) in 55 shifts of atoms at interfaces or defects (with the right sign in 50 of the 51 of 0.3 eV or more), 0.33 eV (12.1%) in 16 shifts between layers (with the right sign in 16 of the 16 of 0.3 eV or more) and 0.42 eV (42% of a typical shift of 1 eV) in 38 lines counted from another element's or from a metal's Fermi level. Our marks are 25% with nine right signs in ten for each of the first two groups, and 0.5 eV for the third. By those, the first misses. Without GeO₂'s values, whose miss led us to change Ge's PAW file, the first group was 0.29 eV (26.6%) off, and the first misses. 49 more measured values have no calculated one. A measured peak's assignment to a bonding is itself often inferred, and some were measured on another shell, as Ga's and Ge's 3d. Of the shifts in the first two groups, Si's 36 were 0.20 eV (10.8%) off; O's 12 were 0.50 eV (32.1%) off. As a test of the frozen core, HSE06's shifts between gas molecules were set against all-electron ΔSCF in PySCF: Si 2p was, on average over 5 shifts, 0.26 eV (12%) too large; O 1s was, on average over 15 shifts, 0.02 eV (1%) off. In r²SCAN, a cell of twice the area moved six shifts in three clean stacks by up to 0.04 eV (4% of a shift of 1 eV), and a 4 × 4 mesh of k-points by up to 0.01. A shift between two layers includes this model's interface dipole. Its error can only be judged from the band offsets, which have the functional's own error too. In our DFT code's HSE06 its barrier for holes from Si into amorphous SiO₂, as a mean over its interfaces, is 0.74 eV (17%) under the median of 4 laboratories' measurements. Over this study's defects the size checks average 0.02, 0.03 and 0.07 eV at charges 0, ±1 and ±2 (about 9, 3 and 6% of the initial-state changes), though far-reaching forms have none. At ±3 and ±4, where few have one, the correction for the defect's images averages 0.4 eV (25%). No higher charge has one, so those are the least sure. ", "conventions": "A shift is positive where the binding energy is higher, and counts from a layer's mean line in the clean stack: Si 2p from that of the Si and O 1s from that of the amorphous SiO₂. A mean line is that of the layer's regular inner atoms, with their mean initial state and the mean screening of up to three of them. A shift's initial-state part is that of the core's Kohn–Sham level in the ground state, and its final-state part is the rest, which comes from how the hole is screened. Each binding energy is calculated as a difference from the same line in a gas, and put on an absolute scale by the measured Si 2p at 107.3 eV in SiH₄ (as given in Ozaki, arXiv:1607.05544, 2016) and O 1s at 539.9 eV in H₂O (as given in Huang, J. Chem. Theory Comput., 20, 7990, 2024). A shift uses no measured value. The valence edge of Si is its bulk's, at the layer's middle in the clean stack, in each functional's own bands, and a crystal's includes spin–orbit coupling. Its distance from this cell's last filled level is our DFT code's, with r²SCAN's for PBEsol. A measurement from the Fermi level is higher by that level's height over the edge. An IAO charge is an atom's charge in our DFT code's intrinsic atomic orbitals, in HSE06, without the hole. Atoms keep their numbers in the clean stack. A depth counts from the plane that divides two layers, which an interface's own atoms can lie on either side of. Both interfaces are Si(001) under SiO₂. Added atoms follow the last. A change is an atom's binding energy with the defect, less its own in the clean stack. Places in Å count from the defect's centre, with z across the layers.", "mean_lines_of_the_clean_stack": [{"line": "Si 2p", "layer": "Si", "inner_atoms": 90, "of_which_a_hole_counts_in_the_mean": 1, "shift_eV": "the zero", "Si 2p binding energy from the valence edge of Si, eV": {"HSE06": 99.15, "r²SCAN": 99.29, "PBEsol": 99.62}, "standard_deviation_of_their_initial_state_shifts_in_PBEsol_eV": 0.07, "slope_of_the_layer's_initial_state_shifts_along_z_in_PBEsol_eV_per_nm": 0.03, "part of the line that is screening by the other layers, in the continuum model, eV": 0.02}, {"line": "Si 2p", "layer": "amorphous SiO₂", "inner_atoms": 23, "of_which_a_hole_counts_in_the_mean": 3, "shift_eV": {"HSE06": 4.09, "r²SCAN": 4.21, "PBEsol": 3.82}, "Si 2p binding energy from the valence edge of Si, eV": {"HSE06": 103.24, "r²SCAN": 103.5, "PBEsol": 103.43}, "standard_deviation_of_their_initial_state_shifts_in_PBEsol_eV": 0.13, "slope_of_the_layer's_initial_state_shifts_along_z_in_PBEsol_eV_per_nm": 0.11, "part of the line that is screening by the other layers, in the continuum model, eV": -0.22}, {"line": "O 1s", "layer": "amorphous SiO₂", "inner_atoms": 42, "of_which_a_hole_counts_in_the_mean": 3, "shift_eV": "the zero", "O 1s binding energy from the valence edge of Si, eV": {"HSE06": 532.3, "r²SCAN": 532.63, "PBEsol": 532.79}, "standard_deviation_of_their_initial_state_shifts_in_PBEsol_eV": 0.1, "slope_of_the_layer's_initial_state_shifts_along_z_in_PBEsol_eV_per_nm": 0.11, "part of the line that is screening by the other layers, in the continuum model, eV": -0.22}], "the_same_atoms_in_the_clean_stack": [{"atom": "Si144", "place": "1.0 Å into the amorphous SiO₂ from interface 2", "bonds_angstrom": {"O209": 1.627, "O206": 1.64, "O184": 1.64, "Si6": 2.349}, "iao_charge": 1.45, "Si 2p shift, eV": {"HSE06": 2.83, "r²SCAN": 2.9, "PBEsol": 2.6}, "parts_of_PBEsol's_shift_eV": {"initial_state": 1.31, "final_state": 1.29}}, {"atom": "Si6", "place": "0.7 Å into the Si from interface 2", "bonds_angstrom": {"O185": 1.68, "Si18": 2.343, "Si144": 2.349, "Si16": 2.352}, "iao_charge": 0.47, "Si 2p shift, eV": {"HSE06": 1.01, "r²SCAN": 1.02, "PBEsol": 0.9}, "parts_of_PBEsol's_shift_eV": {"initial_state": 0.49, "final_state": 0.41}}, {"atom": "O206", "place": "2.0 Å into the amorphous SiO₂ from interface 2", "bonds_angstrom": {"Si161": 1.623, "Si144": 1.64}, "bond_angles_degrees": [142], "iao_charge": -0.92, "O 1s shift, eV": {"HSE06": -0.45, "r²SCAN": -0.45, "PBEsol": -0.46}, "parts_of_PBEsol's_shift_eV": {"initial_state": 0.18, "final_state": -0.64}}], "with_the_defect": [{"charge": "0", "net_spin_moment_mu_B": 0, "Fermi levels at which our DFT code's HSE06 has it lowest of the charges that stayed at the defect, in eV over the valence edge of Si where that layer comes nearest, in a gap of 1.13 eV": [0.0, 1.13], "place": "1.2 Å into the amorphous SiO₂ from interface 2", "new_bonds_angstrom": {"Si6–H260": 1.45, "Si144–H259": 1.45}, "broken_bonds_angstrom": {"Si6–Si144": 3.75}, "atoms_with_a_hole": [{"atom": "Si144", "which": "bonded to the added H", "place": "1.9 Å into the amorphous SiO₂ from interface 2", "bonds_angstrom": {"H259": 1.45, "O184": 1.62, "O209": 1.636, "O206": 1.645}, "iao_charge": 1.55, "Si 2p shift, eV": {"HSE06": 3.2, "r²SCAN": 3.3, "PBEsol": 2.94}, "parts_of_PBEsol's_shift_eV": {"initial_state": 1.06, "final_state": 1.88}, "change_eV": {"HSE06": 0.37, "r²SCAN": 0.4, "PBEsol": 0.35}, "parts_of_PBEsol's_change_eV": {"initial_state": -0.26, "final_state": 0.61}}, {"atom": "Si6", "which": "bonded to the added H", "place": "0.7 Å into the Si from interface 2", "bonds_angstrom": {"H260": 1.451, "O185": 1.66, "Si16": 2.342, "Si18": 2.36}, "iao_charge": 0.7, "Si 2p shift, eV": {"HSE06": 0.94, "r²SCAN": 0.97, "PBEsol": 0.82}, "parts_of_PBEsol's_shift_eV": {"initial_state": 0.27, "final_state": 0.55}, "change_eV": {"HSE06": -0.08, "r²SCAN": -0.04, "PBEsol": -0.09}, "parts_of_PBEsol's_change_eV": {"initial_state": -0.22, "final_state": 0.13}}, {"atom": "O206", "which": "1.5 Å from the defect's centre", "place": "1.9 Å into the amorphous SiO₂ from interface 2", "bonds_angstrom": {"Si161": 1.624, "Si144": 1.645}, "bond_angles_degrees": [129], "iao_charge": -0.92, "O 1s shift, eV": {"HSE06": -0.43, "r²SCAN": -0.45, "PBEsol": -0.44}, "parts_of_PBEsol's_shift_eV": {"initial_state": 0.07, "final_state": -0.51}, "change_eV": {"HSE06": 0.01, "r²SCAN": 0.0, "PBEsol": 0.01}, "parts_of_PBEsol's_change_eV": {"initial_state": -0.12, "final_state": 0.13}}], "near_atoms_angstrom": {"Si144": [0.94, 0.05, -0.73], "H260": [-1.01, 0.25, 0.7], "O206": [0.03, -1.32, -0.69], "O209": [-0.08, 1.31, -0.94], "O184": [1.83, 0.35, 0.6], "Si6": [-1.72, -0.13, 1.91], "H259": [1.79, -0.17, -1.88], "Si161": [-0.94, -1.94, -1.83], "Si170": [-0.43, 2.33, -2.14], "O250": [-2.38, -1.21, -1.82], "Si10": [2.84, 0.86, 1.79], "O185": [-3.18, -0.7, 1.37], "Si18": [-0.62, -1.79, 3.17], "O248": [-0.27, -1.74, -3.29], "O179": [1.02, 2.66, -2.78], "Si16": [-1.85, 1.84, 3.17], "O218": [3.34, 1.4, -2.1], "O226": [1.04, 0.19, -4.54], "Si154": [2.62, 2.57, -2.97], "Si164": [0.26, -1.21, -4.72], "O190": [4.86, -0.65, -1.11], "Si5": [-4.65, -1.23, 1.89], "Si150": [4.7, 0.53, -2.22]}, "PBEsol's initial-state changes of the near atoms' lines, with no hole, eV": {"Si144 2p": -0.26, "O206 1s": -0.12, "O209 1s": -0.05, "O184 1s": -0.04, "Si6 2p": -0.22, "Si161 2p": -0.01, "Si170 2p": 0.03, "O250 1s": -0.01, "Si10 2p": -0.03, "O185 1s": -0.15, "Si18 2p": 0.08, "O248 1s": 0.11, "O179 1s": 0.04, "Si16 2p": -0.1, "O218 1s": 0.03, "O226 1s": 0.09, "Si154 2p": 0.02, "Si164 2p": 0.11, "O190 1s": 0.02, "Si5 2p": -0.16, "Si150 2p": 0.03}}], "agreement_of_the_functionals_on_the_changes": {"margin": 0.1, "all methods": {"on_each_atom's_sign": {"agree": 1, "disagree": 0, "too_close_to_tell": 2}, "on_each_pair's_order": {"agree": 2, "disagree": 0, "too_close_to_tell": 1}}, "r²SCAN against HSE06": {"on_each_atom's_sign": {"agree": 1, "disagree": 0, "too_close_to_tell": 2}, "on_each_pair's_order": {"agree": 2, "disagree": 0, "too_close_to_tell": 1}, "mean_difference": 0.02, "mean_absolute_difference_as_percent_of_the_mean_size": 17.4, "mean_absolute_difference_in_changes_between_atoms_as_percent_of_their_mean_size": 11.1}, "PBEsol against HSE06": {"on_each_atom's_sign": {"agree": 1, "disagree": 0, "too_close_to_tell": 2}, "on_each_pair's_order": {"agree": 2, "disagree": 0, "too_close_to_tell": 1}, "mean_difference": -0.01, "mean_absolute_difference_as_percent_of_the_mean_size": 6.5, "mean_absolute_difference_in_changes_between_atoms_as_percent_of_their_mean_size": 4.4}}, "median minutes for one hole on 32 CPUs, with each functional starting from the last one's orbitals": {"PBEsol": 4.6, "r²SCAN": 5.7, "HSE06": 21.3}, "run_times": ["single points of the ground state in VASP, in PBEsol, then r²SCAN, then HSE06, 2 runs (258 to 260 atoms): 2,120 to 2,171 s each on 32 vCPUs (AMD EPYC, Intel Xeon).", "single points with a core hole in VASP, in PBEsol, then r²SCAN, then HSE06, 13 runs (258 to 260 atoms): 1,548 to 2,900 s each on 32 vCPUs (AMD EPYC, Intel Xeon)."]}